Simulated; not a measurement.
{"material": "P6₃/mmc Ti₃SiC₂(0001) on Fd-3m LaRh₂(111)", "family": "joints between two conductors", "design": {"substrate": "LaRh2", "film": "Ti3SiC2", "fit": 1}, "method": "One abrupt interface between two stoichiometric slabs in vacuum, at 0 K, with the film strained to the substrate. Indices are on the axes of each space group's standard setting. Each crystal was relaxed beforehand in r²SCAN+rVV10 in VASP. The learned potential PET-MAD ranked its faces and endings, and with D3 chose the arrangement, and but for magnetic metals and some other magnets set the film's thinning and inner displacements and each slab's far face, which DFT holds as they are. r²SCAN+rVV10 in our DFT code (PAW, 480 eV, dipole correction) relaxed up to 6 Å on each side of the interface, and the same atoms of each slab alone, for up to three pairs of endings. The values are those of the pair with the highest work of separation less the cost of its two cuts, which is the potential's less what the bare slabs gain in DFT.", "check_against_measurements": {"summary": "The works were compared with published values for 30 pairs. The 6 pairs of solid elements, whose values rest on estimated surface energies, were 0.27 J/m² off (root mean square), but the 24 of a metal on a carbide, nitride or boride, mostly measured as liquid drops and then raised by 28% (the median by which the solid metals' calculated surface energies exceed their liquids' measured surface tensions), were 1.3 J/m² too high on average, and their differences hardly beat predicting none (1.15 against 1.26 J/m²). The work functions of 41 faces, nearly all of elements, were 0.31 eV off, and 0.11 eV too low on average. Works between other compounds, and the distance, are unchecked. About a fifth of the library was added after this comparison: most of its magnets, ordered alloys and semimetals, every crystal of over 24 atoms, and those with Pr, Nd or a noble gas.", "properties": {"work of separation": {"bar": "missed, with an error in a change of 1.18 J/m², against a bar of 0.45 and 1.44 for predicting no change", "least_change_taken_as_resolved": "1.45 J/m²"}, "contact potential": {"bar": "missed, with an error in a change of 0.41 eV, against a bar of 0.30 and 0.82 for predicting no change", "least_change_taken_as_resolved": "0.45 eV"}}}, "warnings": ["Nothing tests how far the two crystals would react in time, or whether this interface could be grown. Other faces, endings or oxygen contents can give very different values."], "caution": "Some of these results are doubtful; see the notes after them.", "substrate": {"formula": "LaRh2", "space_group": "Fd-3m", "lattice_lengths_A": [7.628, 7.628, 7.628], "face": "(111)", "cells_in_the_ending": 1, "outer_planes_before_relaxing": "Rh, La at 0.6 Å, Rh₃ at 2.2 Å", "on_the_relaxed_bare_face": "each element's outermost atom lies at a depth of 0.0 Å for Rh and 0.3 Å for La", "bare_work_function_eV": 3.05}, "film": {"formula": "Ti3SiC2", "space_group": "P6_3/mmc", "lattice_lengths_A": [3.066, 3.066, 17.651], "face": "(0001)", "cells_in_the_ending": 1, "outer_planes_before_relaxing": "Si, Ti at 2.0 Å", "on_the_relaxed_bare_face": "each element's outermost atom lies at a depth of 0.0 Å for Si, 2.3 Å for Ti and 3.4 Å for C", "note": "The lattice lengths are the unstrained crystal's, and the bare levels the strained film's.", "bare_work_function_eV": 4.94}, "fit": "3 cells of Ti₃SiC₂(0001) on 1 of LaRh₂(111), with [01-10] along [10-1], in 25.2 Å² and 54 atoms; the film is strained by +1.6% and +1.6% in the plane and −1.1% along its normal", "values": {"work_of_separation_J_per_m2": 4.0, "shortest_distance_across_A": 2.35, "contact_potential_eV": 1.89}, "standard_errors": {}, "definitions": {"work_of_separation_J_per_m2": "The energy to part the interface into two relaxed slabs, with the film still strained.", "shortest_distance_across_A": "The shortest distance between an atom of the substrate and one of the film.", "contact_potential_eV": "The film's work function less the substrate's, on the bare faces that join."}, "search": ["the learned potential PET-MAD, with D3's dispersion, relaxed 32 placings of 4 pairs of endings, and has a work of separation of 4.17 J/m² for this one", "LaRh₂ ends, before relaxing and in one cell of its face, in Rh, La at 0.6 Å, Rh₃ at 2.2 Å", "Ti₃SiC₂ ends, before relaxing and in one cell of its face, in Si, Ti at 2.0 Å"], "other_endings": ["in the same DFT with LaRh₂ ending in La, Rh₃ at 1.7 Å, which ranks 0.74 J/m² behind: contact potential +2.85 eV and work of separation 3.28 J/m², with a bare work function of 2.09 eV for LaRh₂ and Si–Rh nearest across (its joined cell's furthest atom, of Si, moved 2.07 Å; less sure, for a rearranged joined cell, a rearranged bare slab and the start of a reaction or of mixing)", "in the same DFT with LaRh₂ ending in La, Rh₃ at 1.7 Å and Ti₃SiC₂ ending in Ti, C at 1.1 Å, Ti at 2.4 Å, which ranks 1.13 J/m² behind: contact potential +2.68 eV and work of separation 2.89 J/m², with a bare work function of 2.09 eV for LaRh₂, a bare work function of 4.77 eV for Ti₃SiC₂ and Ti–Rh nearest across (its joined cell's furthest atom, of La, moved 3.16 Å; less sure, for a rearranged joined cell)"], "bonding": "shortest distance across 2.35 Å (Si–Rh, the film's atom first); contacts within 1.17 times their covalent radii and 0.7 Å of both atoms' shortest: Si–Rh 11.9 per nm² at 2.35–2.36 Å", "structure": {"cell_A": [[5.394, 0.0, 0.0], [-2.697, 4.671, 0.0], [0.0, 0.0, 43.2]], "symbols": "La Rh Rh Rh La Rh La Rh Rh Rh La Rh La Rh Rh Rh La Rh Ti C Ti C Ti Si Ti C Ti C Ti Si Ti C Ti C Ti Si Ti C Ti C Ti Si Ti C Ti C Ti Si Ti C Ti C Ti Si", "substrate_atoms": 18, "positions_from_the_learned_potential_A": [[0.01, 3.12, 6.84], [4.07, 0.77, 8.29], [1.34, 0.76, 8.28], [2.7, 3.14, 8.29], [-0.0, 3.11, 10.03], [2.7, 1.55, 10.41], [2.69, 4.67, 11.03], [1.35, 2.34, 12.67], [-1.35, 2.34, 12.67], [2.7, -0.0, 12.67], [0.0, 0.01, 14.35], [0.0, 3.12, 14.86], [2.7, 1.56, 15.49], [-1.35, 3.88, 17.07], [1.35, 3.88, 17.06], [0.0, 1.57, 17.06], [2.68, 1.5, 18.9], [-0.01, 0.02, 19.27], [2.79, 1.75, 36.36], [3.69, 0.19, 35.39], [-0.81, 1.75, 34.07], [2.79, 1.75, 32.81], [3.69, 0.19, 31.72], [-0.81, 1.75, 29.72], [3.69, 0.19, 27.72], [2.79, 1.74, 26.63], [-0.82, 1.74, 25.35], [3.68, 0.22, 24.07], [2.82, 1.81, 22.9], [-0.12, 1.74, 20.87], [0.09, 3.3, 36.36], [0.99, 1.75, 35.39], [1.89, 3.3, 34.07], [0.09, 3.3, 32.81], [0.99, 1.75, 31.72], [1.89, 3.3, 29.72], [0.99, 1.74, 27.72], [0.1, 3.3, 26.63], [1.9, 3.29, 25.35], [1.03, 1.74, 24.08], [0.1, 3.29, 23.06], [1.5, 3.57, 20.96], [0.09, 0.19, 36.36], [-1.71, 3.3, 35.39], [1.89, 0.19, 34.07], [0.09, 0.19, 32.81], [-1.71, 3.31, 31.72], [1.89, 0.19, 29.72], [-1.7, 3.3, 27.72], [0.1, 0.19, 26.63], [1.9, 0.21, 25.34], [-1.72, 3.28, 24.11], [0.08, 0.17, 23.02], [-1.33, 3.78, 20.91]], "relaxed_positions_A": [[0.01, 3.12, 6.84], [4.07, 0.77, 8.29], [1.34, 0.76, 8.28], [2.7, 3.14, 8.29], [-0.0, 3.11, 10.03], [2.7, 1.55, 10.41], [2.69, 4.67, 11.03], [1.35, 2.34, 12.67], [-1.35, 2.34, 12.67], [2.7, 0.0, 12.67], [0.0, -0.01, 14.35], [-0.01, 3.12, 14.86], [2.7, 1.53, 15.45], [-1.34, 3.83, 17.05], [1.35, 3.82, 17.05], [-0.0, 1.54, 17.03], [2.71, 1.45, 18.85], [0.0, 0.0, 19.21], [2.77, 1.78, 36.35], [3.67, 0.23, 35.38], [-0.82, 1.79, 34.06], [2.77, 1.79, 32.8], [3.67, 0.23, 31.71], [-0.82, 1.78, 29.71], [3.68, 0.23, 27.71], [2.78, 1.78, 26.62], [-0.82, 1.78, 25.35], [3.67, 0.25, 24.05], [2.78, 1.84, 22.94], [-0.04, 1.74, 20.78], [0.08, 3.34, 36.35], [0.98, 1.78, 35.38], [1.87, 3.34, 34.06], [0.08, 3.34, 32.8], [0.98, 1.79, 31.71], [1.88, 3.34, 29.71], [0.98, 1.78, 27.71], [0.08, 3.34, 26.62], [1.88, 3.34, 25.35], [1.0, 1.78, 24.06], [0.08, 3.34, 23.03], [1.56, 3.54, 20.94], [0.08, 0.23, 36.35], [-1.72, 3.34, 35.38], [1.87, 0.23, 34.06], [0.08, 0.23, 32.8], [-1.72, 3.34, 31.71], [1.88, 0.23, 29.71], [-1.72, 3.34, 27.71], [0.08, 0.22, 26.62], [1.88, 0.24, 25.34], [-1.73, 3.32, 24.1], [0.07, 0.2, 23.0], [-1.4, 3.67, 20.89]], "largest_force_eV_per_A": 0.044}, "notes_on_the_results": {"warnings": ["The joined cell has rearranged, moving an atom of Si in Ti₃SiC₂ by 1.4 Å, and another search could end elsewhere.", "Alone, the slab of Ti₃SiC₂ has rearranged, moving an atom of Si by 1.5 Å, much as in the joined cell. Its bare levels are that slab's, and the work is measured against it."]}, "run_times": ["structure search with the learned potential PET-MAD and D3 (54 atoms): 147 s on 16 vCPUs (AMD EPYC).", "r²SCAN+rVV10 relaxation of a slab in our DFT code, 3 runs (18 to 54 atoms): 84 to 552 s each on 16 vCPUs (AMD EPYC, Intel Xeon).", "r²SCAN+rVV10 single point of a slab in our DFT code, 3 runs (18 to 54 atoms): 59 to 576 s each on 16 vCPUs (AMD EPYC, Intel Xeon).", "r²SCAN+rVV10 relaxation of a slab in our DFT code, 4 runs (36 to 54 atoms): 76 to 244 s each on 16 vCPUs (Intel Xeon).", "r²SCAN+rVV10 single point of a slab in our DFT code, 4 runs (36 to 54 atoms): 43 to 204 s each on 16 vCPUs (Intel Xeon)."]}